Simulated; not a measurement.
{"formula": "W3Si4", "space_group": "I4/mmm", "property": "surface energy and work function", "of": {"face": "(1 0 1)", "termination": "Si, with W at 0.43 Å, Si at 0.91 Å, W at 1.35 Å, Si at 1.80 Å and W at 2.28 Å beneath it as cut"}, "method": {"name": "r²SCAN on a slab", "program": "dft", "known_error": "In our r²SCAN tests, work functions were 0.2 eV too low on average and up to 0.7 (37 faces of 16 crystals), and five elements' mean surface energies within 21% of measurement; compounds' are untested."}, "notes": ["The surface stress is rough: in our test on one face of a metal, it went from 0.8 to 1.9 N/m with the mesh and the thickness.", "The slab is bare and stoichiometric. A learned potential (PET-OMat) chose its cut and starting positions, from which r²SCAN relaxed it. A reconstruction may have been missed, and no other thickness was tried.", "The values leave out spin–orbit coupling."], "values": {"surface_energy_J_per_m2": 2.84, "work_function_eV": 4.61, "tensile_surface_stress_averaged_over_directions_N_per_m": 2.8, "outer_atoms_move_out_from_slab_middle_A": {"Si": -0.11}}, "structure": {"cell": {"a": 3.183, "c": 18.991}, "sites": [["W", "2a", 0, 0, 0], ["W", "4e", 0, 0, 0.2949], ["Si", "4e", 0, 0, 0.1405], ["Si", "4e", 0, 0, 0.4312]], "relaxed_in": "r²SCAN", "starting_structure": "a calculated one from the Alexandria database", "slab": {"atoms": 28, "thickness_A": 12.6, "surface_cell": {"a": 3.18, "b": 9.76, "gamma": 99.4}}}, "ground_state": {"method": "r²SCAN", "program": "dft", "energy_above_hull_meV_per_atom": 0, "magnetic_order": "none"}, "notes_on_the_results": {"notes": ["The cut breaks 26.1 W–Si (2.56 to 2.60 Å), 16.3 Si–Si (2.61 to 2.63 Å) and 16.3 W–W (2.82 to 3.18 Å) bonds per nm², for the two new faces together."]}, "run_times": {"this_property": ["The learned potential PET-OMat, first guess at the structure, which DFT may not use (7 atoms): 9 s on 4 vCPUs (AMD EPYC).", "The learned potential PET-OMat, screening and relaxations of candidate slabs, 3 runs (at most 112 atoms): from 33 s (1 face) to 2.1 min (14 faces) on 16 vCPUs (AMD EPYC), summing to 3.5 min.", "r²SCAN relaxation in a fixed cell, 2 runs (cell with vacuum): 16 s (14 atoms, 144 k-points, 4 steps) and 2.3 min (35 atoms, 32 k-points, 7 steps) on 4 vCPUs.", "r²SCAN single point, 2 runs: 4 s (7 atoms, 2,088 k-points) and 4 s (35 atoms, 72 k-points, cell with vacuum) on one H100 GPU.", "r²SCAN single point, 2 runs: 18 s (7 atoms, 2,023 k-points) and 47 s (14 atoms, 289 k-points, cell with vacuum) on 4 vCPUs (AMD EPYC).", "r²SCAN relaxation in a fixed cell (28 atoms, 48 k-points, cell with vacuum, 6 steps): 36 s on 16 vCPUs (AMD EPYC).", "r²SCAN single point (28 atoms, 102 k-points, cell with vacuum): 39 s on 16 vCPUs (AMD EPYC).", "r²SCAN single point (7 atoms, 2,142 k-points): 48 s on 4 vCPUs (AMD EPYC).", "Together these used 94 vCPU-minutes and 8 s of an H100.", "These runs were for 3 cuts of its faces together."]}}